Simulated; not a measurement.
{"formula": "KPF6", "space_group": "R-3", "property": "Seebeck coefficient against doping and temperature", "of": {"carriers": "holes"}, "method": {"name": "Boltzmann equation at a constant relaxation time, on HSE06's bands with spin–orbit coupling, as our own script fitted them to its levels and r²SCAN's", "program": "The DFT code and BoltzTraP2 26.3.1", "known_error": "In our only tests with gaps over 1 eV in r²SCAN, on three oxides and TiCoSb, whose gaps reach 2.2 eV, it fell short of all 14 measured coefficients, typically by a third."}, "notes": ["BoltzTraP2 interpolated the bands from 109 k-points that symmetry leaves distinct, and misses further points near the edges by about 1 meV.", "Each mass is that of one parabolic band with as many holes and the same conductivity or Seebeck coefficient.", "The values without an axis are for grains of all orientations side by side.", "While one sign of carrier conducts, the coefficient depends on how the relaxation time changes with energy, and not on its length. The second set of values has scattering in proportion to the density of states, which in doped crystals missed measurements by more, nearly always falling short, and sometimes had the wrong sign.", "Doping only moves the Fermi level in the static crystal's bands, which is crude at 10²¹ per cm³. Phonon drag and polarons are left out, and whether the crystal can be so doped or so heated isn't calculated.", "The remaining notes are on the crystal's structure and ground state.", "The gap of a halide in r²SCAN is typically 25 to 35% too narrow, by our tests."], "caution": "Some of these results are doubtful; see the notes after them.", "values": {"net_doping_per_cm3": [1e+18, 1e+19, 1e+20, 1e+21], "seebeck_coefficient_microvolt_per_K": {"300 K": [747, 548, 352, 166], "600 K": [836, 638, 440, 245], "900 K": [882, 684, 486, 289]}, "seebeck_coefficient_with_scattering_by_density_of_states_microvolt_per_K": {"300 K": [682, 484, 288, 106], "600 K": [775, 577, 379, 184], "900 K": [830, 631, 433, 236]}, "seebeck_coefficient_by_axis_microvolt_per_K": {"a": {"300 K": [747, 549, 352, 166], "600 K": [834, 636, 438, 243], "900 K": [880, 682, 483, 286]}, "c": {"300 K": [747, 548, 352, 167], "600 K": [843, 644, 446, 252], "900 K": [891, 693, 495, 298]}}, "conductivity_over_relaxation_time_1e18_per_ohm_m_s": {"300 K": [0.0032, 0.032, 0.32, 2.9], "600 K": [0.0019, 0.019, 0.18, 1.7], "900 K": [0.0012, 0.012, 0.12, 1.1]}, "conductivity_over_relaxation_time_by_axis_1e18_per_ohm_m_s": {"a": {"300 K": [0.0038, 0.038, 0.37, 3.4], "600 K": [0.0022, 0.022, 0.21, 2.0], "900 K": [0.0014, 0.014, 0.14, 1.3]}, "c": {"300 K": [0.0022, 0.022, 0.21, 1.9], "600 K": [0.0013, 0.013, 0.13, 1.2], "900 K": [0.00085, 0.0085, 0.084, 0.81]}}, "fermi_level_below_the_valence_band_top_eV": {"300 K": [-0.16, -0.1, -0.04, 0.03], "600 K": [-0.4, -0.28, -0.16, -0.03], "900 K": [-0.66, -0.48, -0.3, -0.12]}, "conductivity_mass_in_electron_masses": {"300 K": [8.7, 8.7, 8.8, 9.7], "600 K": [15, 15, 15, 16], "900 K": [23, 24, 24, 25]}, "seebeck_mass_in_electron_masses": {"300 K": [7.1, 7.1, 7.1, 7.1], "600 K": [7.1, 7.1, 7.1, 7.0], "900 K": [6.8, 6.8, 6.8, 6.7]}, "highest_power_factor_over_relaxation_time_1e10_W_per_m_K2_s": {"300 K": 8.0, "600 K": 10, "900 K": 9.5}, "doping_at_that_power_factor_per_cm3": {"300 K": 1e+21, "600 K": 1e+21, "900 K": 1e+21}, "seebeck_coefficient_at_that_power_factor_microvolt_per_K": {"300 K": 166, "600 K": 245, "900 K": 289}, "gap_of_these_bands_eV": 10.07}, "structure": {"cell": {"a": 7.142, "c": 7.031}, "sites": [["K", "3a", 0, 0, 0], ["P", "3b", 0, 0, 0.5], ["F", "18f", 0.0707, 0.2092, 0.6337]], "relaxed_in": "r²SCAN", "starting_structure": "a calculated one from the Materials Project"}, "ground_state": {"method": "r²SCAN", "program": "dft", "energy_above_hull_meV_per_atom": 0, "magnetic_order": "none"}, "notes_on_the_results": {"notes": ["The holes are so heavy that they may hop rather than move in bands, which the calculation assumes.", "The bands are r²SCAN's, corrected by a fit to HSE06's own levels at 60 k-points. Near the edges the fit misses a point that is left out of it by about 1 meV, on average.", "The bands have a gap of 10.07 eV, against a gap of 8.61 eV in r²SCAN with spin–orbit coupling.", "Within 0.3 eV of their top, the valence bands have maxima at Γ (one valley), at a point near k = (0.19, 0.19, 0.75) (6 valleys, 0.19 eV lower), at the zone-boundary point k = (0, 1, 0.5) (one valley, 0.20 eV lower) and at a point near k = (0, 0, 0.89) (2 valleys, 0.24 eV lower). Here k is in the reciprocal axes of the conventional cell. Valleys with a barrier of under 15 meV between them count as one.", "The highest power factor is sought among the dopings of 10¹⁷ to 10²¹ per cm³ that give the coefficient the carriers' own sign, and leave the Fermi level within 0.5 eV of the gap. At 300, 600 and 900 K it is still rising at one of those limits."]}, "run_times": {"this_property": ["r²SCAN+SOC single point with band energies, 2 runs (8 atoms, 100 k-points): 11 s (bands at 78 k-points) and 16 s (bands at 52 k-points) on 16 vCPUs (Intel Xeon).", "r²SCAN+SOC single point with band energies, 2 runs (8 atoms, 100 k-points): 14 s (bands at 3 k-points) and 17 s (bands at 12 k-points) on 4 vCPUs (Intel Xeon).", "Gaussian-process model of a hybrid's correction to the bands, 3 runs: 1 to 2 s each on 4 vCPUs (AMD EPYC), summing to 5 s.", "HSE06+SOC single point with band energies, 2 runs (8 atoms, 54 k-points, light settings): 76 s (bands at 28 k-points) and 97 s (bands at 20 k-points) on 16 vCPUs (Intel Xeon).", "BoltzTraP2, band interpolation and Boltzmann transport (8 atoms, 7 bands, 109 irreducible k-points): 8 s on 4 vCPUs (AMD EPYC).", "BoltzTraP2, band interpolation and search for valleys (8 atoms, 7 bands, 109 irreducible k-points): 4 s on 4 vCPUs (AMD EPYC).", "Together these used 57 vCPU-minutes."]}}